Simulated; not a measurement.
{"formula": "Sr3CaCoO6", "space_group": "R-3c", "property": "orbital make-up of the electronic states", "method": {"name": "r²SCAN+U (U = 2.3 eV on Co), with Löwdin's projections of the states", "program": "our DFT code", "known_error": "In our tests on eleven compounds of Cr to Ni, VASP's U, which acts on other orbitals than our DFT code's, gave the d states 1 to 9 points more of the valence edge, in one made the lowest empty state another band's, and moved the d states' centre up by up to 0.4 eV and the anion's p down by up to 0.6 in the five where those were compared, while another choice of orbitals often changes a share by 10 to 60% of itself."}, "notes": ["Our DFT code projects the states on free atoms' orbitals, made orthogonal by Löwdin's method, and our own script averages over energy, so counts and shares are approximate.", "A shell's centre is the mean energy of the middle 80% of its filled states, over all its element's atoms, and its marks are the means around their 10% and 90% points. Its count includes its share of the bonds, so a formally empty shell has one too.", "What a shell has below the lowest energy that is counted, as in the 2s bands of N, O and F, is left out, so its count can be short.", "Energies are from the valence-band top, and states are counted down to −12 eV. A shell may have gaps between its marks, so its centre is a mean and needn't be a level. Weight in a distant band can pull a mark far out, and the centre too.", "The U lowers the filled states of the shell that it acts on and raises the empty ones, so these figures depend on its size.", "The shares of the highest filled and the lowest empty state are means over any states that are degenerate with them. Those within 0.3 eV can differ, since a flatter band nearby can outweigh that state.", "The rest of the states lies in shells that aren't named, such as most elements' outer s, or in no orbital, as between the atoms. Most metals' empty p shells aren't projected on, so their neighbours' counts and shares take in part of that weight.", "The empty d shells of Sr and Ca are projected on for the shares, and not for the counts.", "The d shells of Sr and Ca are wide enough to take in part of the neighbours' states, so their weight in the filled states can be too high.", "The remaining notes are on the crystal's structure and ground state.", "In our tests on oxides, the gap in r²SCAN with a U missed measured ones by 0.5 eV on average, and was about as often too wide as too narrow.", "r²SCAN+U can choose the wrong magnetic order, or give one to a crystal that really has none."], "caution": "The crystal's structure or ground state is in some doubt; see the notes after the results.", "values": {"filled_shells": {"Co 3d": {"electrons_per_atom": 6.9, "centre_eV": -3.33, "lower_mark_eV": -4.9, "upper_mark_eV": -0.6}, "O 2p": {"electrons_per_atom": 5.2, "centre_eV": -1.67, "lower_mark_eV": -3.7, "upper_mark_eV": -0.4}}, "shares_within_0.3_eV_of_the_valence_band_top_percent": {"O 2p": 77, "Co 3d": 18, "Sr 4d": 2, "the rest": 2}, "shares_within_0.3_eV_of_the_conduction_band_bottom_percent": {"Co 3d": 57, "O 2p": 35, "Sr 4d": 4, "Ca 3d": 1, "the rest": 4}, "shares_of_the_highest_filled_state_percent": {"O 2p": 66, "Co 3d": 31, "Sr 4d": 1, "the rest": 2}, "shares_of_the_lowest_empty_state_percent": {"O 2p": 45, "Co 3d": 43, "Sr 4d": 7, "the rest": 5}, "other_spins_edge_below_the_valence_band_top_eV": 0.22, "other_spins_edge_above_the_conduction_band_bottom_eV": 0.08, "top_and_bottom_have_opposite_spins": true}, "structure": {"cell": {"a": 9.596, "c": 11.311}, "sites": [["Sr", "18e", 0.3661, 0, 0.25], ["Ca", "6a", 0, 0, 0.25], ["Co", "6b", 0, 0, 0], ["O", "36f", 0.0219, 0.1734, 0.3991]], "relaxed_in": "r²SCAN+U (U = 2.3 eV on Co)", "starting_structure": "a guess, made by putting other elements into another crystal's structure, and relaxing or resizing it with learned potentials"}, "ground_state": {"method": "r²SCAN+U", "program": "our DFT code", "energy_above_hull_meV_per_atom": 0, "magnetic_order": "ferromagnetic", "kind_of_order_is_decided_in_this_method": false}, "notes_on_the_results": {"notes": ["The remaining notes are on the crystal's structure and ground state.", "The magnetic order is undecided, since the lowest states are too close to rank with confidence.", "The gap depends on the order: in r²SCAN+U and on the same k-points, another state, with opposed spins and no net moment, has a gap that is 0.11 eV wider.", "The electrons with a U may settle in several states, and this is the lowest that a search found in this cell."]}, "run_times": {"this_property": ["Our DFT code, r²SCAN+U single point with density of states, 2 runs (22 atoms, 4×4×4 k-mesh, 9×9×9 k-mesh for the density of states, spin-polarised): 1.9 to 2.2 min each on 16 vCPUs (AMD EPYC).", "Of these, the runs added for the analysis of the shells (methods run: r²SCAN+U) used 35 vCPU-minutes.", "Of these, the runs added for the analysis of the band edges (methods run: r²SCAN+U) used 30 vCPU-minutes.", "A calculation may also rest on runs that weren't added for it."]}}